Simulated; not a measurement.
{"formula": "TlSmMo2O8", "space_group": "Pbcn", "property": "Bader charges", "method": {"name": "r²SCAN, with Bader's analysis of the density", "program": "our DFT code", "known_error": "In our tests on ten compounds of lanthanides with 4f in the core, our DFT code's charge on the lanthanide was 0.03 to 0.08 e higher than VASP's, and no other element's differed by more."}, "notes": ["Sites are numbered by element in the order of the structure's list, and are given only where an element's atoms differ by 0.05 e or more.", "A Bader charge is not an oxidation state: in a salt it's usually smaller, and in an alloy it also counts how the atoms share the space.", "Our own script averages the atoms' charges, and gives any maximum of the density on a bond between two like atoms of a non-metal or metalloid to those atoms.", "The values leave out spin–orbit coupling.", "The remaining notes are on the crystal's structure and ground state.", "Sm is calculated as trivalent, with its 4f electrons held in the core, so their moment and levels are left out. Its PAW file is pslibrary's, regenerated with an added f projector that was set by agreement with VASP.", "Sm's empty 4f level may really lie below the conduction band, and narrow the gap.", "The gap in r²SCAN is usually too narrow, unless a real 4f level lies inside it.", "The ground state's values with spin–orbit coupling are our DFT code's without it, plus the changes that VASP finds in r²SCAN, since our DFT code can't add it with our PAW files that hold 4f electrons in the core."], "values": {"mean_charges_e": {"Tl": 0.88, "Sm": 2.31, "Mo": 2.74, "O": -1.08}, "charges_of_unlike_sites_e": {"O1": -0.96, "O2": -1.06, "O3": -1.12, "O4": -1.2}, "mean_basin_volumes_Å3": {"Tl": 30.8, "Sm": 14.8, "Mo": 10.1, "O": 15.7}}, "structure": {"cell": {"a": 5.136, "b": 18.808, "c": 8.124}, "sites": [["Tl", "4c", 0, 0.2298, 0.25], ["Sm", "4c", 0, 0.9935, 0.25], ["Mo", "8d", 0.0188, 0.3992, 0.5168], ["O", "8d", 0.1069, 0.3141, 0.9758], ["O", "8d", 0.2231, 0.4013, 0.3424], ["O", "8d", 0.2371, 0.4085, 0.6872], ["O", "8d", 0.2476, 0.4638, 0.0027]], "relaxed_in": "r²SCAN", "starting_structure": "a calculated one from the Materials Project"}, "ground_state": {"method": "r²SCAN", "program": "our DFT code", "energy_above_hull_meV_per_atom": 0, "magnetic_order_without_4f_moments": "none"}, "notes_on_the_results": {"notes": ["The basins leave out 2% of the cell, where the density is under 0.001 electrons per bohr³."]}, "run_times": {"this_property": ["Our DFT code, r²SCAN single point with Bader charges (48 atoms, 48 k-points): 28 s on 16 vCPUs (AMD EPYC)."]}}